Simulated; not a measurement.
{"formula": "In2SBr", "space_group": "C2/m", "property": "relaxed structure and formation energy", "method": {"name": "r²SCAN+rVV10", "program": "dft", "known_error": "On layered crystals in our tests, it missed measured formation enthalpies by 0.08 eV per atom and volumes by 1.9% on average. Its competing phases and elements may have used any of our builds. Put on one zero, their energies agreed within 0.13 meV per atom in nine of ten, but about one magnetic run in fifty ended in another state."}, "notes": ["A learned potential took the relaxation's first steps, and DFT finished it. No distortion of lower symmetry was looked for, except any that an order of spins or orbitals brings, so the crystal may be unstable against one.", "The hull is built from a list of measured and predicted phases of these elements, in the same method. Most of those were relaxed by a learned potential and then loosely by DFT, which in a few left the potential's cell as it was.", "A label such as In1 counts that element's sites, in the structure's order.", "The formation energy is relative to fcc In, orthorhombic S₈ and solid Br₂.", "Our list of phases has no other structure of this formula, so none was compared.", "The gap in r²SCAN+rVV10 is typically 20 to 30% too narrow, by our tests."], "structure": {"cell": {"a": 11.149, "b": 3.972, "c": 10.651, "beta": 94.34}, "sites": [["In", "4i", 0.109, 0, 0.4454], ["In", "4i", 0.3386, 0, 0.9069], ["S", "4i", 0.2816, 0, 0.6381], ["Br", "4i", 0.0173, 0, 0.82]], "relaxed_in": "r²SCAN+rVV10", "before_relaxation": {"source": "a calculated one from the Alexandria database", "space_group": "C2/m", "cell": {"a": 11.29, "b": 4.093, "c": 10.989, "beta": 94.44}, "sites": [["In", "4i", 0.1108, 0, 0.4498], ["In", "4i", 0.3388, 0, 0.9011], ["S", "4i", 0.2853, 0, 0.6331], ["Br", "4i", 0.0144, 0, 0.8198]]}}, "values": {"formation_energy_eV_per_atom": -0.677, "energy_above_hull_meV_per_atom": 47, "cohesive_energy_eV_per_atom": 3.14, "band_gap_eV": 1.41, "gap_is_direct": false, "least_direct_gap_eV": 1.55, "density_g_per_cm3": 4.82, "volume_Å3_per_atom": 29.39, "magnetic_order": "none", "dimensions_of_bonding": 2, "is_polar": false, "nearest_neighbours_Å": {"In–S": 2.53, "In–Br": 3.01}, "neighbours": {"In1": "3 S (2 at 2.53 and 1 at 2.70 Å), 1 In at 2.77 Å and 1 Br at 3.06 Å [InS₃Br, all to one side, with angles of 83, 86, 104 and 162°]", "In2": "1 S at 2.89 Å, 2 Br at 3.01 Å and 2 In at 3.52 Å [InSBr₂, with angles of 78 and 83°]", "S": "4 In (2 at 2.53, 1 at 2.70 and 1 at 2.89 Å)", "Br": "3 In (2 at 3.01 and 1 at 3.06 Å)"}, "lowest_mixture_of_other_formulas": [{"formula": "InBr", "space_group": "Cmcm", "share_of_atoms": 0.5, "formation_energy_eV_per_atom": -0.741, "structure_is_from": "the Materials Project"}, {"formula": "InS", "space_group": "Pnnm", "share_of_atoms": 0.5, "formation_energy_eV_per_atom": -0.706, "structure_is_from": "the Materials Project"}], "energy_above_that_mixture_meV_per_atom": 47}, "notes_on_the_results": {"notes": ["Through its 3 S and 1 Br, In1 shares edges with 4 In, and corners with 3 In (In–S–In 104 to 148°). Through its 1 S and 2 Br, In2 shares edges with 2 In, and corners with 3 In (In–Br/S–In 83 to 148°).", "The strongest bonds, judged by their lengths, form layers, and the shortest contact between those is In–In at 3.52 Å.", "No moments survive from a start with parallel spins.", "The band gap is indirect, from a point near k = (0.47, 0.11, −0.02) to a point near k = (0.61, 0, 0.23). At their nearest, the two edges' k-points lie 0.25 Å⁻¹ apart. The least direct gap lies at a point near k = (0.6, 0, 0.18). Here k is in the reciprocal axes of the conventional cell."]}, "run_times": {"relaxation_and_ground_state": ["The learned potential PET-MAD, first guess at the structure, which DFT may not use (8 atoms): 11 s on 4 vCPUs (Intel Xeon).", "r²SCAN+rVV10 single point (8 atoms, 40 k-points, spin-polarised): 10 s on 4 vCPUs (Intel Xeon).", "r²SCAN+rVV10 relaxation (8 atoms, 40 k-points, 11 steps): 29 s on 4 vCPUs (Intel Xeon).", "r²SCAN+rVV10 relaxation (8 atoms, 180 k-points, 5 steps): 7 s on 16 vCPUs (AMD EPYC).", "r²SCAN+rVV10 single point with band energies (8 atoms, 40 k-points, bands at 100 k-points): 6 s on 16 vCPUs (Intel Xeon).", "r²SCAN+rVV10 single point with band energies, 3 runs (8 atoms, 40 k-points): from 6 s (bands at 10 k-points) to 17 s (bands at 35 k-points) on 4 vCPUs (Intel Xeon), summing to 34 s.", "Together these used 9.1 vCPU-minutes."]}}